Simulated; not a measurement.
{"formula": "ScZrRuPd", "space_group": "F-43m", "property": "optical response and colour of a metal", "method": {"name": "r²SCAN", "program": "dft", "known_error": "In our tests on 21 metals, its reflectance near 633 nm missed the measured one by 4 percentage points in the median, but by 19 to 28 in copper, TiN and AuAl₂, and in an earlier test by 38 in VN."}, "notes": ["The spectrum is that of independent particles, without local fields or spin–orbit coupling. The free electrons' damping isn't calculated, but taken as 0.1 eV. The transitions between bands are smeared by 0.1 eV, and their lifetimes, which would smooth peaks and dips, are left out.", "A reflectance is a flat surface's at normal incidence, and the colour is that of its mirror reflection in daylight. They and ε are means over polarisations. The film is free-standing and has that mean ε, and the sunlight is AM1.5G. The sphere is far smaller than the wavelength, and a value for a range is a mean over photon energy. The dip is the lowest clear local minimum from 390 to 750 nm, and its place is only rough.", "The lowest plasmon is taken as the first energy at which ε₁ rises through zero with an ε₂ under 2, or under 5 if that zero is sharp. The strongest peak of energy loss can lie far higher. Over 8 eV ε₁ often grazes zero, so the plasmon can be many eV wide, and another zero could have counted. Its energy hasn't been tested against measurement."], "structure": {"cell": {"a": 6.54}, "sites": [["Sc", "4a", 0, 0, 0], ["Zr", "4b", 0.5, 0.5, 0.5], ["Ru", "4c", 0.25, 0.25, 0.25], ["Pd", "4d", 0.75, 0.75, 0.75]], "relaxed_in": "r²SCAN", "starting_structure": "a calculated one from the Alexandria database"}, "values": {"unscreened_plasma_energy_of_free_electrons_eV": 5.23, "lowest_plasmon_eV": 11.2, "interband_onset_eV": null, "reflectance_percent": {"450 nm": 42, "550 nm": 46, "633 nm": 48, "650 nm": 51}, "permittivity_at_633_nm": {"ε1": -0.99, "ε2": 13}, "dip_in_reflectance": {"wavelength_nm": 410, "reflectance_percent": 40}, "interband_ε2": {"0.5 eV": 37, "0.75 eV": 30, "1 eV": 41, "1.25 eV": 27, "1.5 eV": 22, "2 eV": 13, "3 eV": 11, "5 eV": 13}, "plasmonic_quality_−ε1/ε2_at_633_nm": 0.08, "colour_CIELAB": {"L*": 74, "a*": 0, "b*": 4, "C*": 4}, "sunlight_absorbed_by_an_opaque_piece_percent": 42, "daylight_through_a_10_nm_film_percent": 32, "absorption_of_a_small_sphere_in_water_um2_per_um3": {"400 to 700 nm": 17, "700 to 1350 nm": 5.5}, "mean_interband_ε2_from_800_to_2500_nm": 31}, "ground_state": {"method": "r²SCAN", "program": "dft", "energy_above_hull_meV_per_atom": 94, "magnetic_order": "none"}, "notes_on_the_results": {"notes": ["The mean ε₁ first rises through zero at 2.01 eV, but with an ε₂ of 13 that is too damped to count as a plasmon. The lowest zero that is sharp, or has little loss, is the plasmon at 11.20 eV.", "Up to 8 eV, the mean ε₂ of the transitions between bands has local peaks of 41 at 1.0 eV and 17 at 4.1 eV. It is already over 1 at 0.3 eV, the lowest energy that is looked at, so no onset is given. A clear window, in which it stays under 1 just above the plasmon, is looked for only where the plasmon lies under 5 eV.", "The absorption of a small sphere of it in water has no strong, clear peak between 0.5 and 5 eV, but rises to 41 μm² per μm³ by 5 eV. The sphere's plasmon needs ε₁ near −3.5 and a small ε₂."]}, "run_times": {"this_property": ["r²SCAN single point with independent-particle optics (4 atoms, 1,024 k-points, 72 bands, k·p interpolation between the k-points): 40 s on 4 vCPUs (Intel Xeon)."]}}